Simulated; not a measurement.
{"formula": "RbK2MgCl5", "space_group": "Immm", "property": "electric field gradients and quadrupole couplings", "method": {"name": "r²SCAN+rVV10", "program": "dft", "known_error": "In our tests on 74 crystals, 83 quadrupole couplings of various elements lay typically 10% from the measured ones, and within 25% four times in five, though small ones can be far off."}, "notes": ["The gradients are for atoms at rest. Vzz is the tensor's principal value of largest size. A coupling is the size of eQVzz/h, for the isotope's tabulated quadrupole moment Q (Stone, IAEA, INDC(NDS)-0833, 2021). A site's number counts its element's sites in the structure's order.", "The remaining notes are on the crystal's structure and ground state.", "The gap of a halide in r²SCAN+rVV10 is typically 25 to 35% too narrow, by our tests."], "structure": {"cell": {"a": 4.833, "b": 7.239, "c": 14.57}, "sites": [["Rb", "2a", 0, 0, 0], ["K", "4j", 0.5, 0, 0.2913], ["Mg", "2c", 0.5, 0.5, 0], ["Cl", "2d", 0.5, 0, 0.5], ["Cl", "8l", 0, 0.2428, 0.3758]], "relaxed_in": "r²SCAN+rVV10", "starting_structure": "a calculated one from the Alexandria database"}, "values": {"sites": {"Rb": {"Vzz_1e21_V_per_m2": 2.53, "asymmetry": 0.53, "isotope": "87Rb", "quadrupole_coupling_size_MHz": 8.18, "highest_NQR_line_MHz": 4.28}, "K": {"Vzz_1e21_V_per_m2": -1.28, "asymmetry": 0.24, "isotope": "39K", "quadrupole_coupling_size_MHz": 1.87, "highest_NQR_line_MHz": 0.944}, "Mg": {"Vzz_1e21_V_per_m2": 0.162, "asymmetry": 0.77, "isotope": "25Mg", "quadrupole_coupling_size_MHz": 0.778, "highest_NQR_line_MHz": 0.214}, "Cl1": {"Vzz_1e21_V_per_m2": 7.2, "asymmetry": 0.03, "Vzz_axis": "along a (towards a neighbouring Mg)", "isotope": "35Cl", "quadrupole_coupling_size_MHz": 14.2, "highest_NQR_line_MHz": 7.12}, "Cl2": {"Vzz_1e21_V_per_m2": 3.73, "asymmetry": 0.37, "Vzz_axis": "towards a neighbouring Mg", "isotope": "35Cl", "quadrupole_coupling_size_MHz": 7.37, "highest_NQR_line_MHz": 3.77}}}, "ground_state": {"method": "r²SCAN+rVV10", "program": "dft", "energy_above_hull_meV_per_atom": 16, "magnetic_order": "none"}, "notes_on_the_results": {"notes": ["By Löwdin's projections, Cl1's p orbital along the axis of Vzz holds 1.88 electrons, and the two across it 1.96 each on average; Cl2's p orbital along the axis of Vzz holds 1.90 electrons, and the two across it 1.95 each on average. These counts move charge from anions to cations, so they compare only between sites with like neighbours, and to about 0.03 electron. In our tests an imbalance of under 0.2 electron followed the gradient poorly."]}, "run_times": {"this_property": ["r²SCAN+rVV10 single point with electric field gradients (9 atoms, 144 k-points): 8 s on 4 vCPUs (AMD EPYC).", "r²SCAN+rVV10 single point (9 atoms, 144 k-points): 20 s on 4 vCPUs (Intel Xeon).", "Together these used 1.9 vCPU-minutes."]}}